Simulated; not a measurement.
{"formula": "Hf2VPt9", "space_group": "P4/mmm", "property": "magnetocrystalline anisotropy and orbital moments", "method": {"name": "r²SCAN with spin–orbit coupling, in the projected form, by second variation, summed by tetrahedra", "program": "dft", "known_error": "On 20 ferromagnetic metals in our tests, given their measured structures and orders, it had the measured easy direction for 16 and the anisotropy constant within a factor of two for 10, but another order can reverse its sign. r²SCAN has no unique form for spins that can tilt. On 60 random magnets with small cells, in the DFT code but with smearing, older PAW data and coarser k-meshes, the spin–orbit part in its multicollinear form, which we trust less, differed from the projected form's by a median of 21%, and had the other sign for 6. In the projected form, second variation came within 10% of self-consistent runs for 56 of the 58 of those that had both."}, "notes": ["These values belong to the calculated collinear order, which may well not be the real one, and another order would have others.", "With so heavy an element, second variation can be a third off a self-consistent result.", "The anisotropy is for 0 K, and includes the dipolar energy. We haven't tested the orbital moments against measurements.", "An element's sites are numbered as they come in the structure.", "The remaining notes are on the crystal's structure and ground state.", "r²SCAN can give a metal moments that are too large, or that the real one lacks, and can choose the wrong order."], "caution": "The crystal's structure or ground state is in some doubt; see the notes after the results.", "structure": {"cell": {"a": 3.977, "c": 11.913}, "sites": [["Hf", "2g", 0, 0, 0.3294], ["V", "1a", 0, 0, 0], ["Pt", "1c", 0.5, 0.5, 0], ["Pt", "2e", 0, 0.5, 0.5], ["Pt", "2h", 0.5, 0.5, 0.3316], ["Pt", "4i", 0, 0.5, 0.1625]], "relaxed_in": "r²SCAN", "starting_structure": "a calculated one from the Alexandria database"}, "values": {"anisotropy_constant_MJ_per_m3": 0.36, "anisotropy_energy_meV_per_magnetic_atom": 0.42, "easy_axis": "c", "direction_is_clear_of_the_k_point_error": true, "spin_magnetisation_T": 0.1, "orbital_moments_μB": {"spins along c": {"V": 0.037, "Pt1": 0.031, "Pt3": 0.001, "Pt4": 0.015}, "spins along a": {"V": 0.014, "Pt1": 0.035, "Pt3": 0.002, "Pt4": 0.014}}}, "ground_state": {"method": "r²SCAN", "program": "dft", "energy_above_hull_meV_per_atom": 12, "magnetic_order": "ferromagnetic", "kind_of_order_is_decided_in_this_method": false}, "notes_on_the_results": {"notes": ["Spin–orbit coupling is added to the collinear state by second variation. In r²SCAN the spin moments within atomic spheres are V 1.75, Pt1 −0.04, Pt4 −0.03 μB.", "The easy axis is c. Spins at right angles to it, along a, cost 0.42 meV per magnetic atom more, so K = 0.359 MJ/m³, to within about 0.056 from the k-points and how they are summed.", "In meV per magnetic atom, the energy along a less that along c is made of +0.44 from spin–orbit coupling in second variation with smearing, −0.01 from removing the smearing and −0.01 from the dipolar fields between the atoms (without a sample's shape). Half the change in each element's spin–orbit energy is Hf +0.03, V −0.04, Pt +0.31. That splits what two elements cause together equally between them, and would add up to the first part if second order were exact.", "Orbital moments are means over a site's atoms, projected on orthogonalised (Löwdin) atomic orbitals, in second variation, and positive where parallel to the atom's spin.", "The anisotropy field 2|K|/M would be 9.0 T and the hardness 6.70, but no field, magnetic hardness or energy product is given as a value where μ₀M is under 0.2 T.", "The dipolar part is summed over the spin density of the run without spin–orbit coupling. It leaves out each atom's field on itself, taking an atom to be all the points that lie nearest to it.", "In its projected form, r²SCAN sees the spin density only along the direction that is being tested, so a tilt of the spins away from that direction has no exchange field.", "The finest k-mesh has 1,600 points. The directions' energies are summed on it by tetrahedra, which have no smearing but converge more slowly with the k-mesh. The density, the spin and orbital moments and the elements' shares have a Gaussian smearing of 0.1 eV. The PAW data and the cutoff, of 627 eV, are the defaults of the DFT code.", "The remaining notes are on the crystal's structure and ground state.", "The magnetic order is undecided, since the lowest states are too close to rank with confidence."]}, "run_times": {"this_property": ["r²SCAN single point (12 atoms, 200 k-points, spin-polarised): 47 s on 4 vCPUs (Intel Xeon).", "NumPy and SciPy, dipolar sum over the spin density: 9 s on 4 vCPUs (Intel Xeon).", "r²SCAN single point with force-theorem magnetic anisotropy, continued from the converged state (12 atoms, 200 k-points, 1,600-point k-mesh for the non-self-consistent bands, spin-polarised): 5.0 min on 4 vCPUs (Intel Xeon).", "Together these used 24 vCPU-minutes."]}}